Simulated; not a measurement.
{"formula": "C15H9NO4", "space_group": "P-1", "property": "refractive index and optical absorption", "method": {"name": "r²SCAN+rVV10 by independent particles, moved to HSE06's gap, without excitons, local fields, phonons or spin–orbit coupling", "program": "dft", "known_error": "In our tests on three crystals of molecules or rare-gas atoms the refractive index was 6 to 9% too high, partly because their relaxed cells are denser than the measured ones."}, "notes": ["Local fields, which are strong in a molecule or a molecular ion, would lower the index most along its bonds, and can halve the birefringence, though they hardly changed a carbonate's.", "The onsets rest on HSE06's gap, which is too narrow in such crystals, and leave out excitons, which lower a real edge and so take back much of that error, or reverse it. In our two tests, that gap lay 0.3 and 0.4 eV above the measured edge of absorption.", "Coordinates of k are in the reciprocal axes of the conventional cell."], "caution": "The crystal's structure or ground state is in some doubt; see the notes after the results.", "values": {"refractive_index_at_long_wavelengths": 2.04, "electronic_permittivity": 4.15, "refractive_index_at_589_nm": 2.41, "refractive_index_at_589_nm_by_polarisation": {"at 27° from b": 1.58, "at 31° from a": 2.17, "at 24° from c": 3.2}, "birefringence_at_long_wavelengths": 0.916, "birefringence_at_589_nm": 1.627, "abbe_number": null, "onset_of_direct_absorption_at_1_per_μm_eV": 2.37, "onset_above_band_gap_eV": 0.04, "onset_of_direct_absorption_at_10_per_μm_eV": 2.42, "direct_absorption_at_589_nm_per_μm": 0, "efficiency_of_an_ideal_solar_cell_0.5_μm_thick_by_direct_absorption_percent": 14.8}, "structure": {"cell": {"a": 6.427, "b": 7.262, "c": 12.426, "alpha": 101.72, "beta": 91.34, "gamma": 99.6}, "sites": [["C", "2i", 0.0078, 0.3282, 0.3309], ["C", "2i", 0.0371, 0.6175, 0.8544], ["C", "2i", 0.0514, 0.8303, 0.3485], ["C", "2i", 0.0535, 0.1331, 0.8604], ["C", "2i", 0.0914, 0.3873, 0.2372], ["C", "2i", 0.1173, 0.2715, 0.5158], ["C", "2i", 0.157, 0.9123, 0.182], ["C", "2i", 0.154, 0.3304, 0.4211], ["C", "2i", 0.1593, 0.2141, 0.6911], ["C", "2i", 0.2145, 0.8942, 0.2876], ["C", "2i", 0.2124, 0.7315, 0.6686], ["C", "2i", 0.2142, 0.1972, 0.7975], ["C", "2i", 0.2527, 0.6819, 0.8518], ["C", "2i", 0.281, 0.2796, 0.6045], ["C", "2i", 0.3418, 0.7376, 0.7599], ["H", "2i", 0.028, 0.4278, 0.0739], ["H", "2i", 0.0914, 0.1193, 0.9434], ["H", "2i", 0.2596, 0.4395, 0.2377], ["H", "2i", 0.2788, 0.9632, 0.131], ["H", "2i", 0.2813, 0.7708, 0.596], ["H", "2i", 0.319, 0.3885, 0.4138], ["H", "2i", 0.377, 0.924, 0.3203], ["H", "2i", 0.377, 0.2358, 0.8307], ["H", "2i", 0.5109, 0.7829, 0.7606], ["O", "2i", 0.0786, 0.8008, 0.4536], ["O", "2i", 0.3201, 0.6077, 0.0196], ["O", "2i", 0.4284, 0.2195, 0.0475], ["O", "2i", 0.4718, 0.3314, 0.6015], ["N", "2i", 0.3905, 0.69, 0.9476]], "relaxed_in": "r²SCAN+rVV10", "starting_structure": "a measured one from the Crystallography Open Database"}, "ground_state": {"method": "r²SCAN+rVV10", "program": "dft", "energy_above_hull_meV_per_atom": 369, "magnetic_order": "none"}, "notes_on_the_results": {"notes": ["Every transition is moved up by 0.66 eV, which makes the least direct gap 2.37 eV, as in HSE06. The band gap in HSE06 is 2.32 eV, and without phonons nothing is absorbed between the two.", "The transition across r²SCAN+rVV10's least direct gap, at a point near k = (0.39, 0.33, −0.61), is weak: its Kane energy 2|p|²/m is 0.32 eV, as a mean over polarisations. No transition at that point up to 3.0 eV higher has a mean Kane energy of 1 eV. But absorption is strong just above that gap, so the transition across the least direct gap doesn't describe the edge.", "Some polarisation reaches 1 per μm at 2.37 eV, and each has done so by 3.03 eV. But they don't all reach it at once until 3.26 eV.", "Up to 9 eV, the mean ε₂, smoothed by 0.1 eV, has 5 peaks, of which the lowest in energy and the most prominent are 5.2 at 2.6 eV, 2.4 at 4.2 eV, 2.5 at 5.0 eV and 3.6 at 6.2 eV.", "The mean index rises by 0.2047 from 656 to 486 nm, for an Abbe number of 6.9, which doesn't count, since the crystal absorbs at or near those wavelengths.", "Sunlight (AM1.5G) offers 8.6 mA/cm² above the band gap of 2.32 eV, of which a film 500 nm thick on a mirror, with no reflection at its front, absorbs 8.0. With only the radiative loss of a perfect absorber with that gap, a film's efficiency would be 14.8%.", "The remaining notes are on the crystal's structure and ground state.", "Its volume ends 8% smaller than in the measured structure from which it began. The calculation leaves out thermal and zero-point expansion.", "In our tests on crystals of molecules, so narrow a gap in r²SCAN+rVV10 was typically 25 to 40% narrower than HSE06's, which may itself be too narrow."]}, "run_times": {"this_property": ["HSE06 single point with band energies (58 atoms, 18 k-points, bands at 8 k-points): 42 s on 32 vCPUs (Intel Xeon).", "r²SCAN+rVV10 single point with independent-particle optics (58 atoms, 36 k-points, 236 bands, k·p interpolation between the k-points): 43 s on 16 vCPUs (Intel Xeon).", "r²SCAN+rVV10 single point with independent-particle optics (58 atoms, 36 k-points, 1 k-point for the optics, 75 empty bands): 44 s on 16 vCPUs (Intel Xeon).", "Together these used 46 vCPU-minutes."]}}